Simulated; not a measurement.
{"material": "amorphous SiO₂/largely crystalline HfO₂ with an oxide layer of 75% La and 25% Tl", "family": "dipole layers between amorphous silica and largely crystalline hafnia", "design": {"dopant": "Tl", "codopant": "La", "share": 75}, "added_cations_1e14_per_cm2": {"La": 5.44, "Tl": 1.81}, "method": "Learned potentials made this structure. NEP89 quenched the two films, and PET-MAD relaxed them, and then, with every mass set to 25 u, melted the middle of the stack at 5000 K, held it at 3200 K for 4.5 ps, cooled it to 1400 K in 9 ps and then to 100 K, and relaxed it. r²SCAN at 500 eV (PAW, Γ point, dipole correction) then relaxed it for up to 12 steps, towards 0.12 eV/Å. Atoms tagged 0 stayed where the potentials put them, and those tagged 2 moved as one body. The undoped stacks' and crystalline oxides' values were calculated beforehand in the DFT code, with the same PAW files. A threshold shift is the vacuum step of a blank, which is the same stack with a layer of HfO₂, less this stack's.", "check_against_measurements": "This method missed its check: for six elements, differences between mean shifts were 0.32 V off, where 0.25 was allowed and predicting no change gives 0.44. That supports a large change's direction, and not its size. The other quantities are unchecked. No measured shift was compared for Tl.", "limits": "There is no silicon channel, gate metal or fixed charge, and the layer was put at the interface by hand. The potentials have no explicit long-range electrostatics. PET-MAD's energies favour large dipoles more than r²SCAN's do, so it probably exaggerates differences between layers. The slab's free faces can set its gap. The melt's height is fixed by an assumed volume for each oxide, which the added thickness mostly repeats.", "note": "This is one small glass. Its step scatters from glass to glass by 0.6 to 1.2 V, depending on the layer, so only the mean of many is a prediction. A state's shares are as the DFT code divides it among the atoms, and another division would give other shares.", "zero_of_the_shifts": "The blank only adds HfO₂ to HfO₂, which should shift nothing, yet its vacuum step lies 0.26 ± 0.05 V from that of the stack with no layer, for an unknown cause. So the zero of these shifts is unsure by about that much, and those from the blank were mostly more negative than the measured ones.", "threshold_shift_of_all_cells_V": {"mean": -0.825, "standard_error": 0.069, "cells": 127, "mean_from_the_stack_with_no_layer": -0.556}, "r2SCAN": {"vacuum_step_hafnia_less_silica_eV": 1.527, "slab_gap_eV": 2.761, "highest_filled_state_shares": {"O": 0.96, "Si": 0.0, "Hf": 0.04, "La": 0.0, "Tl": 0.0}, "lowest_empty_state_shares": {"O": 0.68, "Si": 0.3, "Hf": 0.0, "La": 0.01, "Tl": 0.01}, "threshold_shift_V": -2.866, "largest_force_left_eV_per_angstrom": 0.114, "dopants": {"La": {"effective_coordination_number": 5.29, "oxygen_bond_angstrom": 2.428, "share_of_its_oxygens_on_Si": 0.71, "share_of_its_oxygens_on_Hf": 0.39}, "Tl": {"effective_coordination_number": 2.69, "oxygen_bond_angstrom": 2.552, "share_of_its_oxygens_on_Si": 1.0, "share_of_its_oxygens_on_Hf": 0.0}}, "Si_O_Si_bridges": 37, "oxygens_on_one_Si": 21, "O_O_bonds": 0}, "structure_from_the_learned_potentials": {"cell_angstrom": [10.5, 10.5, 30.0], "elements": "O Si O O O O Si O O O Si O O O Si O O Si O Si O Si O O O Si O Si Si O Si Si O O O O Si O O O O O Si O O O O O Si Si Si Si O O O O O O O O Si O O Si Si Si O O Si O Si O Hf O O O Hf Hf Hf O O O Hf Hf O O O Hf Hf O O Hf O O O O Hf O O Hf Hf Hf O O O O O O Hf O Hf O O O O O Hf O Hf Hf O Hf O Hf O O O O O O Hf O Hf O O O O O Hf Hf O O O O O O O La O La O La La O O Tl La La O O Tl O", "tags": "101011110110010110111010100010111101110000100001001010100100000101101100222222211122122112121111122112221122211121212121212121212211221212111211111111111111111111", "positions_angstrom": [[10.084, 6.155, 18.511], [9.276, 6.598, 9.01], [2.907, 0.387, 11.4], [2.996, 5.014, 5.293], [7.218, 3.251, 10.579], [7.178, 0.69, 11.51], [10.382, 4.083, 14.973], [0.613, 10.161, 12.522], [1.563, 6.036, 7.024], [0.614, 7.458, 12.929], [1.548, 0.909, 12.173], [9.256, 2.443, 7.578], [2.486, 1.594, 9.018], [9.304, 8.925, 14.044], [8.118, 1.306, 7.467], [7.841, 8.62, 16.614], [4.35, 6.82, 13.294], [5.619, 5.34, 8.564], [5.05, 1.417, 10.21], [3.649, 0.644, 10.028], [8.632, 1.018, 15.444], [3.418, 9.474, 7.548], [0.882, 2.854, 15.453], [8.483, 7.932, 8.492], [2.06, 1.724, 13.432], [4.455, 5.193, 5.996], [5.246, 6.572, 5.634], [1.819, 4.564, 6.361], [6.862, 7.329, 16.403], [4.248, 5.209, 7.654], [2.381, 2.622, 14.771], [1.506, 2.988, 10.097], [0.316, 8.752, 18.445], [0.131, 4.698, 13.474], [0.328, 7.123, 8.957], [8.476, 5.987, 10.334], [7.256, 4.878, 10.885], [2.414, 4.022, 10.829], [0.644, 3.569, 8.865], [4.739, 2.2, 7.71], [10.146, 8.079, 6.583], [4.772, 8.794, 6.972], [0.396, 8.925, 13.617], [6.522, 4.073, 8.045], [7.016, 1.912, 6.433], [3.622, 9.763, 9.15], [6.17, 6.789, 8.092], [6.636, 2.089, 14.348], [5.922, 2.996, 6.954], [5.887, 7.631, 6.719], [6.737, 1.681, 10.353], [8.675, 8.676, 7.066], [1.259, 9.202, 14.946], [8.685, 10.321, 7.115], [0.812, 1.866, 11.035], [0.257, 4.085, 6.258], [2.465, 3.141, 6.882], [8.817, 3.625, 14.976], [2.119, 8.528, 7.401], [7.323, 1.287, 8.882], [10.026, 3.853, 7.711], [3.101, 0.407, 6.814], [5.366, 3.873, 5.694], [8.444, 5.982, 18.539], [0.922, 7.451, 7.463], [7.795, 2.426, 15.462], [7.333, 5.106, 12.44], [9.201, 5.213, 8.112], [5.639, 7.662, 13.734], [5.83, 5.384, 10.163], [3.167, 1.871, 7.562], [7.318, 8.254, 6.229], [9.659, 2.429, 23.177], [8.304, 9.433, 24.638], [3.053, 5.928, 24.647], [8.304, 5.928, 24.639], [9.672, 5.928, 23.17], [7.002, 4.176, 24.276], [9.672, 9.43, 23.168], [5.284, 9.085, 14.444], [6.904, 1.906, 20.293], [2.471, 6.721, 16.503], [1.757, 7.678, 24.277], [7.009, 7.679, 24.268], [10.007, 5.938, 21.077], [8.245, 0.693, 22.687], [5.854, 2.431, 24.705], [8.669, 0.644, 20.327], [6.914, 7.651, 21.01], [2.996, 4.171, 22.696], [1.528, 0.461, 17.346], [1.749, 0.681, 24.284], [9.379, 2.512, 21.043], [4.223, 9.53, 21.086], [6.758, 5.785, 21.25], [0.099, 5.336, 15.955], [6.659, 9.282, 18.414], [0.601, 2.429, 24.707], [5.524, 4.176, 22.892], [3.288, 4.34, 20.161], [10.15, 4.101, 20.193], [4.419, 5.929, 23.175], [0.276, 4.176, 22.894], [5.864, 5.934, 24.697], [2.224, 6.075, 19.436], [7.076, 2.816, 16.832], [3.008, 7.681, 22.693], [5.523, 0.683, 22.892], [4.407, 2.43, 23.184], [1.543, 3.354, 20.316], [1.461, 2.244, 18.41], [2.74, 3.875, 17.989], [5.865, 9.427, 24.698], [5.49, 7.808, 19.638], [5.534, 7.68, 22.881], [6.848, 9.813, 20.478], [7.002, 0.682, 24.276], [5.162, 4.174, 19.184], [4.419, 9.43, 23.176], [10.403, 7.741, 20.117], [3.045, 2.432, 24.665], [3.502, 7.69, 20.287], [8.246, 4.17, 22.688], [6.471, 3.902, 20.64], [0.612, 5.932, 24.701], [1.634, 8.584, 20.661], [3.053, 9.432, 24.649], [4.587, 2.668, 21.087], [0.275, 0.683, 22.893], [2.994, 0.692, 22.698], [5.051, 0.74, 20.367], [8.16, 7.42, 19.376], [1.751, 4.176, 24.283], [8.296, 2.431, 24.656], [8.317, 10.477, 18.459], [0.286, 7.68, 22.884], [3.141, 1.194, 19.36], [8.259, 7.681, 22.683], [1.786, 10.038, 19.229], [1.42, 5.499, 17.532], [9.465, 9.313, 21.016], [0.611, 9.426, 24.7], [8.142, 4.608, 19.373], [0.231, 0.925, 19.522], [5.439, 0.328, 18.369], [4.136, 5.904, 21.107], [7.577, 6.065, 17.174], [7.308, 10.358, 13.745], [5.538, 7.944, 17.072], [9.929, 9.972, 16.628], [2.903, 4.082, 14.307], [4.953, 2.555, 17.346], [3.315, 8.755, 16.203], [0.04, 3.617, 18.251], [3.43, 1.916, 15.739], [6.323, 8.685, 10.422], [8.861, 6.468, 13.516], [2.295, 5.649, 12.844], [6.843, 8.012, 12.659], [3.194, 8.758, 18.541], [5.225, 3.476, 13.018], [6.644, 6.819, 14.864]]}, "structure_after_r2SCAN": {"cell_angstrom": [10.5, 10.5, 30.0], "elements": "O Si O O O O Si O O O Si O O O Si O O Si O Si O Si O O O Si O Si Si O Si Si O O O O Si O O O O O Si O O O O O Si Si Si Si O O O O O O O O Si O O Si Si Si O O Si O Si O Hf O O O Hf Hf Hf O O O Hf Hf O O O Hf Hf O O Hf O O O O Hf O O Hf Hf Hf O O O O O O Hf O Hf O O O O O Hf O Hf Hf O Hf O Hf O O O O O O Hf O Hf O O O O O Hf Hf O O O O O O O La O La O La La O O Tl La La O O Tl O", "tags": "101011110110010110111010100010111101110000100001001010100100000101101100222222211122122112121111122112221122211121212121212121212211221212111211111111111111111111", "positions_angstrom": [[9.647, 6.358, 18.396], [9.276, 6.598, 9.01], [2.827, 0.421, 11.393], [2.996, 5.014, 5.293], [7.195, 3.243, 10.594], [7.149, 0.614, 11.454], [10.1, 4.119, 14.86], [0.475, 10.086, 12.34], [1.563, 6.036, 7.024], [0.348, 7.469, 12.957], [1.399, 0.867, 12.114], [9.256, 2.443, 7.578], [2.486, 1.594, 9.018], [9.022, 9.008, 13.897], [8.118, 1.306, 7.467], [7.38, 8.816, 16.368], [4.056, 6.847, 13.083], [5.619, 5.34, 8.564], [5.02, 1.42, 10.213], [3.622, 0.645, 10.044], [8.234, 1.148, 15.382], [3.418, 9.474, 7.548], [0.6, 2.924, 15.404], [8.483, 7.932, 8.492], [1.765, 1.687, 13.41], [4.455, 5.193, 5.996], [5.246, 6.572, 5.634], [1.819, 4.564, 6.361], [6.429, 7.493, 16.293], [4.248, 5.209, 7.654], [2.097, 2.622, 14.726], [1.463, 2.966, 10.106], [-0.127, 8.936, 18.375], [-0.097, 4.672, 13.355], [0.328, 7.123, 8.957], [8.457, 5.975, 10.302], [7.241, 4.881, 10.895], [2.369, 3.991, 10.835], [0.644, 3.569, 8.865], [4.739, 2.2, 7.71], [10.146, 8.079, 6.583], [4.772, 8.794, 6.972], [0.122, 8.979, 13.536], [6.522, 4.073, 8.045], [7.016, 1.912, 6.433], [3.622, 9.763, 9.15], [6.17, 6.789, 8.092], [6.417, 2.168, 13.996], [5.922, 2.996, 6.954], [5.887, 7.631, 6.719], [6.722, 1.673, 10.36], [8.675, 8.676, 7.066], [0.928, 9.356, 14.864], [8.685, 10.321, 7.115], [0.707, 1.826, 10.95], [0.257, 4.085, 6.258], [2.465, 3.141, 6.882], [8.528, 3.707, 14.82], [2.119, 8.528, 7.401], [7.323, 1.287, 8.882], [10.026, 3.853, 7.711], [3.101, 0.407, 6.814], [5.366, 3.873, 5.694], [8.014, 6.181, 18.452], [0.922, 7.451, 7.463], [7.425, 2.559, 15.231], [7.266, 5.163, 12.434], [9.201, 5.213, 8.112], [5.289, 7.713, 13.615], [5.814, 5.371, 10.153], [3.167, 1.871, 7.562], [7.318, 8.254, 6.229], [9.166, 2.633, 23.068], [7.812, 9.636, 24.529], [2.561, 6.132, 24.539], [7.811, 6.132, 24.53], [9.179, 6.131, 23.062], [6.51, 4.38, 24.168], [9.179, 9.634, 23.06], [4.875, 9.134, 14.293], [6.44, 2.107, 20.133], [2.055, 6.868, 16.364], [1.264, 7.882, 24.169], [6.516, 7.883, 24.16], [9.537, 6.128, 20.963], [7.753, 0.896, 22.578], [5.362, 2.634, 24.597], [8.2, 0.846, 20.205], [6.431, 7.847, 20.914], [2.503, 4.375, 22.588], [1.109, 0.622, 17.26], [1.257, 0.884, 24.176], [8.901, 2.713, 20.924], [3.732, 9.747, 20.967], [6.315, 5.986, 21.146], [-0.292, 5.455, 15.767], [6.211, 9.473, 18.311], [0.109, 2.633, 24.598], [5.032, 4.38, 22.784], [2.847, 4.522, 20.078], [9.7, 4.289, 20.09], [3.927, 6.133, 23.066], [-0.217, 4.38, 22.785], [5.371, 6.138, 24.588], [1.784, 6.267, 19.31], [6.57, 3.044, 16.486], [2.516, 7.885, 22.584], [5.031, 0.887, 22.784], [3.915, 2.634, 23.075], [1.089, 3.551, 20.189], [1.012, 2.436, 18.29], [2.303, 4.054, 17.853], [5.372, 9.631, 24.59], [5.008, 8.006, 19.553], [5.042, 7.884, 22.772], [6.382, 10.016, 20.347], [6.51, 0.885, 24.167], [4.719, 4.396, 19.108], [3.926, 9.634, 23.068], [9.942, 7.945, 20.046], [2.553, 2.636, 24.557], [3.036, 7.875, 20.184], [7.754, 4.374, 22.58], [6.028, 4.1, 20.573], [0.12, 6.136, 24.592], [1.174, 8.779, 20.576], [2.56, 9.636, 24.54], [4.122, 2.872, 20.98], [-0.217, 0.887, 22.785], [2.502, 0.896, 22.589], [4.586, 0.934, 20.262], [7.688, 7.618, 19.264], [1.258, 4.38, 24.175], [7.803, 2.634, 24.548], [7.871, 10.642, 18.337], [-0.206, 7.883, 22.775], [2.701, 1.408, 19.253], [7.766, 7.885, 22.575], [1.347, 10.247, 19.174], [1.003, 5.681, 17.442], [8.992, 9.522, 20.908], [0.119, 9.63, 24.591], [7.691, 4.804, 19.267], [-0.228, 1.124, 19.396], [4.979, 0.495, 18.245], [3.669, 6.094, 21.007], [7.212, 6.266, 17.045], [6.967, 10.37, 13.763], [5.121, 8.087, 17.004], [9.55, 10.122, 16.57], [2.66, 4.055, 14.241], [4.546, 2.775, 17.307], [2.91, 8.954, 16.157], [-0.394, 3.824, 18.13], [3.121, 1.887, 15.695], [6.326, 8.762, 10.409], [8.643, 6.498, 13.712], [2.025, 5.679, 12.819], [6.55, 8.058, 12.614], [2.72, 8.951, 18.448], [4.961, 3.674, 12.893], [6.189, 6.874, 14.797]]}, "run_times": ["melt and quench of 2 cells with the learned potential PET-MAD, 64 runs (162 atoms): 4,202 to 8,250 s each on 4 vCPUs (AMD EPYC).", "r²SCAN relaxation, 127 runs (162 atoms): 141 to 1,299 s each on 16 vCPUs (AMD EPYC, Intel Xeon).", "HSE06 single point, 4 runs (162 atoms): 503 to 770 s each on 16 vCPUs (AMD EPYC, Intel Xeon)."]}